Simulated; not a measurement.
{"series": "The ions of TiClₙ(OH)2, in the gas", "what_changes": "the number of Cl ligands, n", "about": "These values are gathered from the members' own records, and the series may have further members that aren't given here. A pair of members is compared in the methods that have both. The methods disagree on it if two put it in opposite orders, each by more than any stated margin, and it's otherwise too close to tell if one is within that margin. Signs are counted likewise. A percentage is null where the mean size is within the margin. Agreement between methods doesn't show that they're right.", "quantities": [{"quantity": "the vertical ionisation energy, in eV", "methods_and_checks": ["Single points in PySCF, in a triple-zeta basis with diffuse functions (quadruple zeta for CCSD(T)), on ωB97X-D3(BJ) structures, with a shared spin–orbit shift and, unless the value is vertical, zero-point energy. A member may never have been made. The check that follows covers only the members that are marked as within it. On 24 measured vertical ionisation energies of transition metals' compounds (d⁰ and d¹⁰ halides and oxides, metallocenes and two carbonyls), ωB97M-V is off by a mean of 0.22 eV (2.3%), which passes the limit of 5% that was set beforehand, as do its trends."], "members": [{"member": "TiCl(OH)2", "note": "CCSD(T) is unsure, since its triples move it by 0.66 eV for this value.", "ωB97M-V": 8.41, "PBE0-D3(BJ)": 8.27, "r²SCAN-D4": 7.94, "B2GP-PLYP-D3(BJ)": 8.1, "CCSD(T)": 8.2}, {"member": "TiCl2(OH)2", "ωB97M-V": 11.29, "PBE0-D3(BJ)": 10.97, "r²SCAN-D4": 10.75, "B2GP-PLYP-D3(BJ)": 11.17, "CCSD(T)": 11.29}], "agreement": {"margin": 0.05, "all methods": {"on_each_member's_sign": {"agree": 2, "disagree": 0}, "on_each_pair's_order": {"agree": 1, "disagree": 0}}, "PBE0-D3(BJ) against ωB97M-V": {"on_each_member's_sign": {"agree": 2, "disagree": 0}, "on_each_pair's_order": {"agree": 1, "disagree": 0}, "mean_difference": -0.23, "mean_absolute_difference_as_percent_of_the_mean_size": 2.3, "mean_absolute_difference_in_changes_between_members_as_percent_of_their_mean_size": 6.2}, "r²SCAN-D4 against ωB97M-V": {"on_each_member's_sign": {"agree": 2, "disagree": 0}, "on_each_pair's_order": {"agree": 1, "disagree": 0}, "mean_difference": -0.505, "mean_absolute_difference_as_percent_of_the_mean_size": 5.1, "mean_absolute_difference_in_changes_between_members_as_percent_of_their_mean_size": 2.4}, "B2GP-PLYP-D3(BJ) against ωB97M-V": {"on_each_member's_sign": {"agree": 2, "disagree": 0}, "on_each_pair's_order": {"agree": 1, "disagree": 0}, "mean_difference": -0.215, "mean_absolute_difference_as_percent_of_the_mean_size": 2.2, "mean_absolute_difference_in_changes_between_members_as_percent_of_their_mean_size": 6.6}, "CCSD(T) against ωB97M-V": {"on_each_member's_sign": {"agree": 2, "disagree": 0}, "on_each_pair's_order": {"agree": 1, "disagree": 0}, "mean_difference": -0.105, "mean_absolute_difference_as_percent_of_the_mean_size": 1.1, "mean_absolute_difference_in_changes_between_members_as_percent_of_their_mean_size": 7.3}}}, {"quantity": "the adiabatic ionisation energy, in eV", "methods_and_checks": ["Single points in PySCF, in a triple-zeta basis with diffuse functions (quadruple zeta for CCSD(T)), on ωB97X-D3(BJ) structures, with a shared spin–orbit shift and, unless the value is vertical, zero-point energy. A member may never have been made. Each ion has the lowest form that any start reached. Other isomers weren't searched for, and may lie lower. The check that follows covers only the members that are marked as within it. On 23 measured adiabatic ionisation energies of transition metals' compounds (small oxides, carbonyls, Cp compounds and three monofluorides), ωB97M-V is off by a mean of 0.22 eV (2.9%), which passes the limit of 5% that was set beforehand, as do its trends."], "members": [{"member": "TiCl(OH)2", "ωB97M-V": 8.09, "PBE0-D3(BJ)": 7.94, "r²SCAN-D4": 7.69, "B2GP-PLYP-D3(BJ)": 7.85, "CCSD(T)": 7.93}, {"member": "TiCl2(OH)2", "ωB97M-V": 10.54, "PBE0-D3(BJ)": 10.39, "r²SCAN-D4": 10.38, "B2GP-PLYP-D3(BJ)": 10.52, "CCSD(T)": 10.63}], "agreement": {"margin": 0.05, "all methods": {"on_each_member's_sign": {"agree": 2, "disagree": 0}, "on_each_pair's_order": {"agree": 1, "disagree": 0}}, "PBE0-D3(BJ) against ωB97M-V": {"on_each_member's_sign": {"agree": 2, "disagree": 0}, "on_each_pair's_order": {"agree": 1, "disagree": 0}, "mean_difference": -0.15, "mean_absolute_difference_as_percent_of_the_mean_size": 1.6, "mean_absolute_difference_in_changes_between_members_as_percent_of_their_mean_size": 0.0}, "r²SCAN-D4 against ωB97M-V": {"on_each_member's_sign": {"agree": 2, "disagree": 0}, "on_each_pair's_order": {"agree": 1, "disagree": 0}, "mean_difference": -0.28, "mean_absolute_difference_as_percent_of_the_mean_size": 3.0, "mean_absolute_difference_in_changes_between_members_as_percent_of_their_mean_size": 9.8}, "B2GP-PLYP-D3(BJ) against ωB97M-V": {"on_each_member's_sign": {"agree": 2, "disagree": 0}, "on_each_pair's_order": {"agree": 1, "disagree": 0}, "mean_difference": -0.13, "mean_absolute_difference_as_percent_of_the_mean_size": 1.4, "mean_absolute_difference_in_changes_between_members_as_percent_of_their_mean_size": 9.0}, "CCSD(T) against ωB97M-V": {"on_each_member's_sign": {"agree": 2, "disagree": 0}, "on_each_pair's_order": {"agree": 1, "disagree": 0}, "mean_difference": -0.035, "mean_absolute_difference_as_percent_of_the_mean_size": 1.3, "mean_absolute_difference_in_changes_between_members_as_percent_of_their_mean_size": 10.2}}}, {"quantity": "the adiabatic electron affinity, in eV", "methods_and_checks": ["Single points in PySCF, in a triple-zeta basis with diffuse functions (quadruple zeta for CCSD(T)), on ωB97X-D3(BJ) structures, with a shared spin–orbit shift and, unless the value is vertical, zero-point energy. A member may never have been made. Each ion has the lowest form that any start reached. Other isomers weren't searched for, and may lie lower. The check that follows covers only the members that are marked as within it. On 36 measured adiabatic electron affinities of transition metals' compounds (mostly oxides and carbonyls, with only two halides), ωB97M-V is off by a mean of 0.20 eV (9.8%), which passes the limit of 12% that was set beforehand, as do its trends."], "members": [{"member": "TiCl(OH)2", "note": "The singlet of TiCl(OH)2⁻ lies too close to its triplet to be sure of its spin.", "ωB97M-V": 0.67, "PBE0-D3(BJ)": 0.66, "r²SCAN-D4": 0.55, "B2GP-PLYP-D3(BJ)": 0.58, "CCSD(T)": 0.55}, {"member": "TiCl2(OH)2", "ωB97M-V": 2.02, "PBE0-D3(BJ)": 1.79, "r²SCAN-D4": 1.44, "B2GP-PLYP-D3(BJ)": 1.71, "CCSD(T)": 1.76}], "agreement": {"margin": 0.05, "all methods": {"on_each_member's_sign": {"agree": 2, "disagree": 0}, "on_each_pair's_order": {"agree": 1, "disagree": 0}}, "PBE0-D3(BJ) against ωB97M-V": {"on_each_member's_sign": {"agree": 2, "disagree": 0}, "on_each_pair's_order": {"agree": 1, "disagree": 0}, "mean_difference": -0.12, "mean_absolute_difference_as_percent_of_the_mean_size": 8.9, "mean_absolute_difference_in_changes_between_members_as_percent_of_their_mean_size": 16.3}, "r²SCAN-D4 against ωB97M-V": {"on_each_member's_sign": {"agree": 2, "disagree": 0}, "on_each_pair's_order": {"agree": 1, "disagree": 0}, "mean_difference": -0.35, "mean_absolute_difference_as_percent_of_the_mean_size": 26.0, "mean_absolute_difference_in_changes_between_members_as_percent_of_their_mean_size": 34.1}, "B2GP-PLYP-D3(BJ) against ωB97M-V": {"on_each_member's_sign": {"agree": 2, "disagree": 0}, "on_each_pair's_order": {"agree": 1, "disagree": 0}, "mean_difference": -0.2, "mean_absolute_difference_as_percent_of_the_mean_size": 14.9, "mean_absolute_difference_in_changes_between_members_as_percent_of_their_mean_size": 16.3}, "CCSD(T) against ωB97M-V": {"on_each_member's_sign": {"agree": 2, "disagree": 0}, "on_each_pair's_order": {"agree": 1, "disagree": 0}, "mean_difference": -0.19, "mean_absolute_difference_as_percent_of_the_mean_size": 14.1, "mean_absolute_difference_in_changes_between_members_as_percent_of_their_mean_size": 10.4}}}, {"quantity": "the peak of the total cross section for ionisation by electrons, in Å²", "methods_and_checks": ["The binary-encounter-Bethe (BEB) model, on PySCF's Hartree–Fock orbitals with its threshold moved to DFT's ionisation energy, or on G₀W₀'s levels from ωB97X-D3(BJ). Both have core potentials beyond Ne. On 1 measured peak cross section of a transition metal's compound, BEB on Hartree–Fock's levels is off by 0.30 Å² (2.0%), but that is too few to judge."], "members": [{"member": "TiCl(OH)2", "BEB on Hartree–Fock's levels": 9.91, "BEB on G₀W₀'s levels": 11.4}, {"member": "TiCl2(OH)2", "BEB on Hartree–Fock's levels": 12.3, "BEB on G₀W₀'s levels": 14.3}], "agreement": {"BEB on G₀W₀'s levels against BEB on Hartree–Fock's levels": {"on_each_member's_sign": {"agree": 2, "disagree": 0}, "on_each_pair's_order": {"agree": 1, "disagree": 0}, "mean_difference": 1.75, "mean_absolute_difference_as_percent_of_the_mean_size": 15.7, "mean_absolute_difference_in_changes_between_members_as_percent_of_their_mean_size": 21.3}}}, {"quantity": "the mean static electronic polarisability, in Å³", "methods_and_checks": ["ωB97M-V without its VV10 term, in PySCF, with all electrons in x2c-TZVPPall and diffuse functions. The polarisability is the electronic part alone, from the dipole in small static fields. The check that follows covers only the members that are marked as within it. On 16 measured polarisabilities (of hydrides, halides, three metallocenes and OsO4), ωB97M-V is off by a mean of 0.31 Å³ (3.6%), which passes the limit of 6% that was set beforehand, as do its trends."], "members": [{"member": "TiCl(OH)2", "ωB97M-V": 8.57}, {"member": "TiCl2(OH)2", "ωB97M-V": 11.0}]}]}